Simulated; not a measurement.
{"formula": "MgMnNi2", "space_group": "P4/mmm", "property": "magnetic ground state among collinear orders", "method": {"name": "r²SCAN", "program": "dft", "known_error": "On metals of V to Ni other than oxides and halides in our tests, it told rightly whether a magnet has a net moment or is an antiferromagnet in 82 of 96, made strong magnets' net moments 14% too large on average, and gave moments to 13 of 22 that have no magnetic order. Its competing phases and elements may have used any of our builds. Put on one zero, their energies agreed within 0.13 meV per atom in nine of ten, but about one magnetic run in fifty ended in another state."}, "notes": ["The moments are spins alone, and a site's is that within a sphere whose radius is about 0.4 of its atom's shortest bond.", "The polarisation is averaged over about 0.1 eV.", "Moments that are too large can reverse the polarisation's sign, as they do in iron.", "In our tests r²SCAN made most magnetic metals' net moments too large, a few by over half. A weak moment can be several times too large, and even a large one may not be real."], "caution": "Some of these results are doubtful; see the notes after them.", "structure": {"cell": {"a": 2.958, "c": 5.963}, "sites": [["Mg", "1a", 0, 0, 0], ["Mn", "1b", 0, 0, 0.5], ["Ni", "2h", 0.5, 0.5, 0.2695]], "relaxed_in": "r²SCAN", "starting_structure": "a calculated one from the Alexandria database"}, "values": {"magnetic_order": "ferromagnetic", "kind_of_order_is_decided_in_this_method": true, "net_moment_μB_per_formula_unit": 5.02, "magnetisation_T": 1.12, "site_moments_μB": {"Mg": -0.04, "Mn": 3.65, "Ni": 0.78}, "spin_polarisation_at_fermi_level_percent": 38, "list_of_orders": [{"order": "parallel spins", "energy_meV_per_magnetic_atom": 0}, {"order": "spins opposed in none of the Mn–Mn pairs at 2.96 Å and half at 5.97 Å", "energy_meV_per_magnetic_atom": 6.1}, {"order": "spins opposed in none of the Mn–Mn pairs at 2.96 Å and all at 5.97 Å", "energy_meV_per_magnetic_atom": 13.7}, {"order": "spins opposed in 1/4 of the Mn–Mn pairs at 2.96 Å and none at 5.97 Å", "energy_meV_per_magnetic_atom": 56}, {"order": "spins opposed in all of the Mn–Mn pairs at 2.96 Å and none at 5.97 Å", "energy_meV_per_magnetic_atom": 107}]}, "ground_state": {"method": "r²SCAN", "program": "dft", "energy_above_hull_meV_per_atom": 21}, "notes_on_the_results": {"notes": ["By their coarse meshes of k-points, the list's energies can be several meV off.", "This is the lowest state found from ten collinear starts. The list's distances and energies, per Mn or Ni atom, are from rougher runs with fewer k-points, on the structure relaxed from parallel spins. With the two compared states relaxed and with the full k-points, the best other state of short period (spins opposed in none of the pairs at 2.96 Å and all at 5.97 Å) lies 11.5 meV per Mn or Ni atom higher. An order that turns over less often, as with two layers up and two down, or unevenly, as with one spin in four, lies closer to parallel spins, at +4.4 meV per Mn or Ni atom with the full k-points, but isn't counted as the best other state. The list leaves out further states, from +83 up."]}}